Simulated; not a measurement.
{"formula": "TiSnO4", "space_group": "I-4m2", "property": "elastic stiffness", "method": {"name": "r²SCAN, from the stresses under strains of about 1% with the atoms relaxed, at 0 K", "program": "dft", "known_error": "In our tests of r²SCAN on semiconductors and insulators without moments, the bulk modulus was typically 6% from the measured one (167 crystals), and the shear modulus 4%, mostly too high (57)."}, "notes": ["The constants are the independent ones, in Voigt's notation, with x along a and y in the plane of a and b.", "The first three moduli are a polycrystal's, as Hill's means of Reuss's and Voigt's bounds, and they give the sound speeds and the Debye temperature. The hydrostatic bulk modulus is a single crystal's, in the limit of zero pressure. The minimum conductivity is Cahill's estimate of what vibrations alone would carry in the same solid fully disordered, at high temperature, and isn't the crystal's.", "An elastically stable crystal can still have unstable vibrations.", "The values leave out spin–orbit coupling.", "The remaining notes are on the crystal's structure and ground state.", "The gap in r²SCAN is typically 20 to 30% too narrow, by our tests."], "values": {"bulk_modulus_GPa": 187, "shear_modulus_GPa": 51.6, "young_modulus_GPa": 142, "poisson_ratio": 0.37, "elastically_stable": true, "elastic_constants_GPa": {"C11": 331, "C12": 113, "C13": 145, "C33": 228, "C44": 34.9, "C66": 48.4}, "density_g_per_cm3": 5.06, "hydrostatic_bulk_modulus_GPa": 185, "bulk_modulus_bounds_GPa": [185, 188], "shear_modulus_bounds_GPa": [47.1, 56.1], "universal_anisotropy_index": 0.98, "bulk_over_shear_modulus": 3.62, "young_moduli_along_x_y_z_GPa": [237, 237, 133], "linear_compressibilities_along_x_y_z_per_TPa": [1.4, 1.4, 2.61], "longitudinal_sound_speed_km_per_s": 7.11, "transverse_sound_speed_km_per_s": 3.19, "mean_sound_speed_km_per_s": 3.6, "debye_temperature_K": 461, "minimum_lattice_thermal_conductivity_W_per_m_K": 1.4}, "structure": {"cell": {"a": 3.853, "c": 10.197}, "sites": [["Ti", "2a", 0, 0, 0], ["Sn", "2c", 0, 0.5, 0.25], ["O", "4e", 0, 0, 0.1954], ["O", "4f", 0, 0.5, 0.0424]], "relaxed_in": "r²SCAN", "starting_structure": "a calculated one from the Alexandria database"}, "ground_state": {"method": "r²SCAN", "program": "dft", "energy_above_hull_meV_per_atom": 82, "magnetic_order": "none"}, "notes_on_the_results": {"notes": ["The remaining notes are on the crystal's structure and ground state.", "Another structure of this formula, one from the Materials Project in space group Cmmm, lies 56 meV per atom below the crystal."]}, "run_times": {"this_property": ["r²SCAN relaxation in a fixed cell for the elastic constants, 5 runs (6 atoms, 243 k-points): from 7 s (1 step) to 26 s (7 steps) on 4 vCPUs (AMD EPYC), summing to 87 s."]}}